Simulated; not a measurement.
{"formula": "Fe2Rh5Ir2", "space_group": "P-1", "property": "Bader charges", "method": {"name": "r²SCAN, with Bader's analysis of the density", "program": "our DFT code", "known_error": "In our tests on over 100 crystals, our DFT code's and VASP's mean charges of an element differed by 0.01 e in the median, and by about 0.3 e at most, in perchlorates, where our DFT code's match a calculation with all the electrons."}, "notes": ["A Bader charge is not an oxidation state: in a salt it's usually smaller, and in an alloy it also counts how the atoms share the space.", "Our own script averages the atoms' charges, and gives any maximum of the density on a bond between two like atoms of a non-metal or metalloid to those atoms.", "Electrons between the atoms, as in an electride, count as an atom's unless the density has a maximum there.", "The values leave out spin–orbit coupling.", "The remaining notes are on the crystal's structure and ground state.", "r²SCAN puts the magnetic metals Cr, Fe and Co too low in energy beside many of their compounds, so one that has been made can seem unstable, most of all where that element is among its competing phases.", "r²SCAN can give a metal moments that are too large, or that the real one lacks, and can choose the wrong order."], "structure": {"cell": {"a": 4.627, "b": 4.63, "c": 6.013, "alpha": 74.96, "beta": 82.37, "gamma": 80.77}, "sites": [["Fe", "2i", 0.3289, 0.6689, 0.3306], ["Rh", "1a", 0, 0, 0], ["Rh", "2i", 0.1156, 0.5538, 0.7704], ["Rh", "2i", 0.4448, 0.2225, 0.1141], ["Ir", "2i", 0.2268, 0.1119, 0.5558]], "relaxed_in": "r²SCAN", "starting_structure": "a calculated one from the Alexandria database"}, "values": {"mean_charges_e": {"Fe": 0.74, "Rh": -0.14, "Ir": -0.4}, "mean_basin_volumes_Å3": {"Fe": 9.8, "Rh": 14.1, "Ir": 16.0}}, "ground_state": {"method": "r²SCAN", "program": "our DFT code", "energy_above_hull_meV_per_atom": 65, "magnetic_order": "antiferromagnetic"}, "run_times": {"this_property": ["Our DFT code, r²SCAN single point with Bader charges (18 atoms, 432 k-points, spin-polarised): 2.2 min on 16 vCPUs (AMD EPYC)."]}}